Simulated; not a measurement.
{"formula": "Ra2Am(BO3)2", "space_group": "C2/m", "property": "band gap", "method": {"name": "HSE06, without phonons or spin–orbit coupling", "program": "our DFT code", "known_error": "We have no test on such magnets, and in our tests on four magnetic dioxides of actinides HSE06 missed the measured gap by 0.3 eV on average."}, "notes": ["The least direct gap is taken within one spin.", "With americium this gap may depend on the code: in our one test, of its diiodide, VASP's was 0.4 eV narrower than our DFT code's.", "HSE06 with spin–orbit coupling isn't set up here for magnets.", "Spin–orbit coupling, which is left out, splits a partly filled f shell, and may change this gap markedly.", "Coordinates of k are in the reciprocal axes of the conventional cell.", "The remaining notes are on the crystal's structure and ground state.", "Nearly all the compounds of Am and Ra from which the hull is built are copies of like elements' compounds, so a missing competing phase is likelier than usual.", "A partly filled 5f shell has several states in r²SCAN, and a calculation can end in one that is up to 0.1 eV per atom above the lowest, with another gap and another ranking of the magnetic orders. In our tests against measurement, r²SCAN bound trivalent americium too weakly, by about 0.8 eV for each Am atom, and tetravalent by 0.4. So it can make americium divalent where it really isn't.", "The ground state's moments on americium are the spins alone, without the orbital moments that spin–orbit coupling brings. In trivalent americium, the usual kind, the orbital moment cancels the spin, so americium may really have no moment.", "r²SCAN can give a metal moments that are too large, or that the real one lacks, and can choose the wrong order."], "caution": "The crystal's structure or ground state is in some doubt; see the notes after the results.", "structure": {"cell": {"a": 10.068, "b": 5.571, "c": 7.049, "beta": 120.08}, "sites": [["Ra", "4i", 0.2095, 0, 0.6862], ["Am", "2a", 0, 0, 0], ["B", "4i", 0.4421, 0, 0.2491], ["O", "4i", 0.2855, 0, 0.1711], ["O", "8j", 0.0212, 0.2848, 0.2844]], "relaxed_in": "r²SCAN", "starting_structure": "a guess, made by putting other elements into another crystal's structure, with its cell estimated from like compounds, by learned potentials and a fit to DFT's volumes"}, "values": {"band_gap_eV": 0.75, "gap_type": "indirect", "valence_top_at": "zone-boundary point k = (1, 0, −0.5)", "conduction_bottom_at": "Γ", "least_direct_gap_eV": 0.79, "least_direct_gap_at": "Γ", "band_gap_with_spin_orbit_eV": null}, "ground_state": {"method": "r²SCAN", "program": "our DFT code", "energy_above_hull_meV_per_atom": 4, "band_gap_eV": 0.0, "band_gap_with_spin_orbit_eV": 0.0, "magnetic_order": "ferromagnetic", "kind_of_order_is_decided_in_this_method": false}, "notes_on_the_results": {"notes": ["Both edges belong to the majority spin.", "The structure was relaxed as a metal's, since r²SCAN leaves it no gap.", "The remaining notes are on the crystal's structure and ground state.", "The magnetic order is undecided, since the lowest states are too close to rank with confidence.", "r²SCAN puts the filled 5f levels of americium too high and the empty ones too low, which can close a gap, and then makes its magnetic order unreliable. Such salts are usually insulators, so the real crystal may well have a gap.", "Spin–orbit coupling takes the ground state's density of states at the Fermi level from 0.06 to 0.35 per eV per atom."]}, "run_times": {"this_property": ["Our DFT code, HSE06 single point with band energies, 2 runs (11 atoms, 100 k-points, spin-polarised): 6.1 min (bands at 5 k-points) and 9.7 min (bands at 7 k-points) on 32 vCPUs (Intel Xeon).", "Our DFT code, PBEsol+U single point (11 atoms, 16 k-points, spin-polarised): 13 s on 4 vCPUs (Intel Xeon).", "Our DFT code, HSE06 single point (11 atoms, 100 k-points, spin-polarised): 3.2 min on 16 vCPUs (Intel Xeon).", "Together these used 9.3 vCPU-hours."]}}